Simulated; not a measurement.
{"formula": "TaMo2B2", "space_group": "P4/mbm", "property": "vacancy", "of": {"defect": "Mo vacancy", "charge": 0}, "method": {"name": "r²SCAN supercell, relaxed in a fixed cell", "program": "dft", "known_error": "In 25 pure metals the vacancy's energy was 0.3 eV from the measured one on average and up to 1.1 eV off; no alloy or metallic compound was checked, and of magnetic compounds only two oxides, whose O vacancies were 0.3 and 0.9 eV too high."}, "notes": ["It is in a supercell of 80 atoms that repeats every 10.7 Å.", "The values leave out spin–orbit coupling."], "caution": "Some of these results are doubtful; see the notes after them.", "values": {"formation_energy_with_its_atom_put_in_its_element_eV": 2.52, "the_same_with_no_atom_moved_eV": 2.86, "element_as": "bcc Mo (space group Im-3m)", "change_of_net_moment_muB": 0.0}, "structure": {"cell": {"a": 6.093, "c": 3.172}, "sites": [["Ta", "2a", 0, 0, 0], ["Mo", "4h", 0.1741, 0.6741, 0.5], ["B", "4g", 0.3894, 0.8894, 0]], "relaxed_in": "r²SCAN", "starting_structure": "a calculated one from the Materials Project"}, "ground_state": {"method": "r²SCAN", "program": "dft", "energy_above_hull_meV_per_atom": 97, "magnetic_order": "none"}, "notes_on_the_results": {"notes": ["Relaxing moves the nearest atoms: 6 B by 0.01 Å inwards on average; 4 Ta by 0.09 Å inwards.", "A learned potential (PET-OMat) gave DFT its first guess, and found no other low minimum by pushing the atoms around this vacancy.", "The crystal lies above a mixture that has elemental Mo, so Mo's chemical potential in it may be above the element's, which would raise the energy by as much."]}, "run_times": {"this_property": ["The learned potential PET-OMat, relaxations of a supercell with a vacancy (79 atoms, 1 defect position): 39 s on 16 vCPUs (AMD EPYC).", "r²SCAN relaxation in a fixed cell, 2 runs (3×3×3 k-mesh): 50 s (80 atoms, 5 steps) and 65 s (79 atoms, 6 steps) on 16 vCPUs (Intel Xeon).", "r²SCAN single point, 4 runs (79 atoms): from 52 s (3×3×3 k-mesh) to 5.6 min (192 k-points) on 16 vCPUs (Intel Xeon), summing to 10 min.", "r²SCAN single point, 2 runs (10 atoms): 8 s (216 k-points) and 24 s (1,536 k-points) on 4 vCPUs (Intel Xeon).", "Together these used 3.4 vCPU-hours.", "Its runs, timed or not, include those on the perfect crystal, but not any shared ones behind its element's energy."]}}